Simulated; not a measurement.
{"material": "amorphous Nd₀.₈Hf₀.₂O₁.₁₆N₀.₂₉ on Ge", "family": "amorphous insulators on silicon, germanium and other cubic channels", "design": {"channel": "Ge", "host": "Nd", "guest": "Hf", "share": 0.2, "nitrogen": 0.2}, "what": "one periodic stack of amorphous Nd₀.₈Hf₀.₂O₁.₁₆N₀.₂₉ and Ge(001), with two interfaces", "formula": "Hf10Nd39Ge88N17O69", "method": "A stack is periodic, with two abrupt interfaces on Ge(001), and has no native oxide, interlayer, hydrogen or fixed charge. The insulator has just enough extra anions to take the electrons of the faces' cut bonds. The insulator was melted and quenched between the faces by the learned potential PET-MAD, with every mass set to 25 u, under restraints that keep the channel whole, its back bonds free of anions, the anions apart and the film unpolarised. Then r²SCAN relaxed it for up to about eight steps at one k-point, with the channel's inner planes held, and lined up the two sides by the potentials at their atoms. The insulator's edges are medians over 6 cells of the glass alone, which PET-MAD quenched and r²SCAN relaxed. They are from PBE0 with 1/ε∞ of exact exchange, in one snapshot of PET-MAD's zero-point and 300 K vibrations. The channel's edges are HSE06's at r²SCAN's lattice, with the valence edge raised as spin–orbit coupling raises r²SCAN's. The code is our DFT code, but for the channel's lattice and spin–orbit shift and the glass's ε∞, which are VASP's.", "check_against_measurements": {"summary": "This method failed its check, against internal photoemission from one group on 12 channels and photoemission from seven groups on silicon. Between channels, a change in the insulator's conduction edge over the channel's valence edge was 0.68 eV off (root mean square), where 0.5 was allowed and predicting no change gives 0.70. A change of insulator was 0.69 eV off for electrons, against 0.64, and 0.87 for holes, against 0.92. Without silica, both were about twice as far off as predicting no change. Against internal photoemission, the conduction edges of insulators other than silica lay 0.5 eV too low on silicon, on average, and 0.5 eV too high on germanium. Barriers for holes were 0.7 eV too high on average, and Al₂O₃'s and HfO₂'s on silicon 0.9 to 2.3 eV too high. Nine of the alloy channels weren't compared, SiGe among them. The channel's gap, which the barrier for electrons subtracts, is unchecked, as are the density, the permittivity and the bonds.", "properties": {}}, "known_limit": "Where our DFT code holds a lanthanide's 4f shell in the core, it uses pslibrary's PAW files with an added f projector. That projector was set by agreement with VASP, so a repeat in VASP isn't wholly independent.", "caveats": ["The potential feels no long-range field, and it sets where the ions near the interface end up, and so the interface's dipole. Melting eight pairs again in r²SCAN moved their mean barriers by up to 0.7 eV, and the standard errors leave that out.", "A stack has a gap if r²SCAN gives it over 0.3 eV at its one k-point. The others are averaged in, and the mean is unsound if they are the majority.", "The learned potential treated Nd as La. DFT has Nd with its 4f shell in the core, so the edges leave out any 4f levels.", "By our own rule, a cell is partly crystallised if its cations' strongest Bragg peak is over half a perfect crystal's. Glassy ones have 0.15 to 0.4 of it, and some lie between.", "The hybrid's gaps of these glasses can miss those of real films by about 2 eV either way. Silica's is 9.9 eV against a measured 8.9 (Afanas'ev and Stesmans, 2000)."], "this_stack": {"electron_barrier_ev": 1.517, "hole_barrier_ev": 1.613, "r2scan_gap_at_one_k_point_ev": 0.522}, "mean_of_all_stacks": {"electron_barrier_ev": null, "hole_barrier_ev": null, "percent_with_a_gap": 30.0}, "partly_crystallised": false, "strongest_bragg_peak_of_the_cations": 0.279, "mean_atom_of_the_channel_faces": {"bonds_to_insulator_anions": 1.688, "bonds_to_insulator_cations": 0.062, "bonds_along_the_face": 0.25, "share_with_under_four_bonds": 0.062}, "largest_force_left_ev_angstrom": 0.462, "quench_ps": 13.8, "structure_from_learned_potential": {"lattice_angstrom": [[11.361, 0.0, 0.0], [0.0, 11.361, 0.0], [0.0, 0.0, 34.049]], "sites_fractional": [["Ge", 0.9546, 0.9477, 0.4205], ["Ge", 0.2932, 0.2661, 0.4108], ["Ge", 0.9882, 0.4479, 0.4299], ["Ge", 0.2816, 0.7623, 0.4228], ["Ge", 0.4952, 0.9748, 0.4255], ["Ge", 0.752, 0.2349, 0.4169], ["Ge", 0.501, 0.4817, 0.4099], ["Ge", 0.8078, 0.7783, 0.4191], ["Ge", 0.1284, 0.3695, 0.3792], ["Ge", 0.3964, 0.1122, 0.3749], ["Ge", 0.1262, 0.8664, 0.3822], ["Ge", 0.3796, 0.6271, 0.3756], ["Ge", 0.6422, 0.3649, 0.3721], ["Ge", 0.879, 0.1119, 0.3766], ["Ge", 0.6328, 0.8638, 0.3813], ["Ge", 0.8902, 0.6084, 0.382], ["Ge", 0.0023, 0.2457, 0.3355], ["Ge", 0.2486, 0.9976, 0.3368], ["Ge", 0.0039, 0.744, 0.3369], ["Ge", 0.247, 0.5023, 0.3355], ["Ge", 0.5047, 0.2486, 0.3326], ["Ge", 0.7456, 0.9957, 0.3352], ["Ge", 0.5052, 0.7509, 0.3348], ["Ge", 0.7572, 0.5053, 0.3345], ["Ge", 0.125, 0.125, 0.2919], ["Ge", 0.375, 0.375, 0.2919], ["Ge", 0.125, 0.625, 0.2919], ["Ge", 0.375, 0.875, 0.2919], ["Ge", 0.625, 0.125, 0.2919], ["Ge", 0.875, 0.375, 0.2919], ["Ge", 0.625, 0.625, 0.2919], ["Ge", 0.875, 0.875, 0.2919], ["Ge", 0.0, 0.0, 0.2502], ["Ge", 0.25, 0.25, 0.2502], ["Ge", 0.0, 0.5, 0.2502], ["Ge", 0.25, 0.75, 0.2502], ["Ge", 0.5, 0.0, 0.2502], ["Ge", 0.75, 0.25, 0.2502], ["Ge", 0.5, 0.5, 0.2502], ["Ge", 0.75, 0.75, 0.2502], ["Ge", 0.125, 0.375, 0.2085], ["Ge", 0.375, 0.125, 0.2085], ["Ge", 0.125, 0.875, 0.2085], ["Ge", 0.375, 0.625, 0.2085], ["Ge", 0.625, 0.375, 0.2085], ["Ge", 0.875, 0.125, 0.2085], ["Ge", 0.625, 0.875, 0.2085], ["Ge", 0.875, 0.625, 0.2085], ["Ge", 0.0, 0.25, 0.1668], ["Ge", 0.25, 0.0, 0.1668], ["Ge", 0.0, 0.75, 0.1668], ["Ge", 0.25, 0.5, 0.1668], ["Ge", 0.5, 0.25, 0.1668], ["Ge", 0.75, 0.0, 0.1668], ["Ge", 0.5, 0.75, 0.1668], ["Ge", 0.75, 0.5, 0.1668], ["Ge", 0.125, 0.125, 0.1251], ["Ge", 0.375, 0.375, 0.1251], ["Ge", 0.125, 0.625, 0.1251], ["Ge", 0.375, 0.875, 0.1251], ["Ge", 0.625, 0.125, 0.1251], ["Ge", 0.875, 0.375, 0.1251], ["Ge", 0.625, 0.625, 0.1251], ["Ge", 0.875, 0.875, 0.1251], ["Ge", 0.9952, 0.0085, 0.0839], ["Ge", 0.2495, 0.2511, 0.0842], ["Ge", 0.0034, 0.4991, 0.0822], ["Ge", 0.251, 0.7526, 0.0819], ["Ge", 0.499, 0.0041, 0.0818], ["Ge", 0.7487, 0.2514, 0.0793], ["Ge", 0.5058, 0.5003, 0.0822], ["Ge", 0.7503, 0.7495, 0.0833], ["Ge", 0.1379, 0.3806, 0.0408], ["Ge", 0.3751, 0.1381, 0.0401], ["Ge", 0.1314, 0.8969, 0.0441], ["Ge", 0.3825, 0.6289, 0.0409], ["Ge", 0.6325, 0.3858, 0.0351], ["Ge", 0.8789, 0.1279, 0.0372], ["Ge", 0.6312, 0.881, 0.0417], ["Ge", 0.8803, 0.6271, 0.0417], ["Ge", 0.019, 0.2518, 0.999], ["Ge", 0.224, 0.041, 0.9973], ["Ge", 0.9984, 0.7761, 0.0078], ["Ge", 0.3005, 0.4698, 0.0009], ["Ge", 0.4591, 0.3008, 0.0005], ["Ge", 0.776, 0.9747, 0.9965], ["Ge", 0.5203, 0.7446, 0.9999], ["Ge", 0.7485, 0.5342, 0.9926], ["O", 0.6489, 0.4728, 0.6224], ["N", 0.8446, 0.2924, 0.7915], ["Nd", 0.2315, 0.303, 0.8108], ["Nd", 0.2999, 0.4164, 0.5786], ["O", 0.1429, 0.8539, 0.8947], ["O", 0.4255, 0.8135, 0.5271], ["Nd", 0.4626, 0.6162, 0.5103], ["O", 0.9172, 0.7463, 0.5573], ["Nd", 0.8932, 0.3345, 0.6205], ["O", 0.2937, 0.1692, 0.8712], ["O", 0.2698, 0.2003, 0.4576], ["Nd", 0.7268, 0.1221, 0.7649], ["O", 0.1289, 0.7771, 0.7947], ["O", 0.269, 0.4525, 0.8562], ["O", 0.6264, 0.1208, 0.5444], ["N", 0.4348, 0.2719, 0.6023], ["O", 0.4303, 0.4113, 0.5262], ["N", 0.1678, 0.6436, 0.7001], ["O", 0.6969, 0.0113, 0.9538], ["Nd", 0.0413, 0.9471, 0.5864], ["Nd", 0.2792, 0.4659, 0.7138], ["O", 0.8871, 0.8657, 0.9808], ["Nd", 0.7176, 0.0157, 0.5975], ["O", 0.4232, 0.1086, 0.6773], ["Nd", 0.1157, 0.5928, 0.8378], ["O", 0.0566, 0.5903, 0.9012], ["O", 0.6611, 0.0124, 0.7071], ["Nd", 0.0078, 0.6829, 0.7458], ["O", 0.94, 0.9789, 0.8976], ["O", 0.8712, 0.0135, 0.5521], ["O", 0.8018, 0.1949, 0.8712], ["O", 0.3459, 0.0204, 0.8097], ["Nd", 0.1873, 0.051, 0.4917], ["Nd", 0.5045, 0.919, 0.6749], ["O", 0.8981, 0.6423, 0.8092], ["O", 0.5549, 0.5455, 0.8978], ["O", 0.9171, 0.0857, 0.7297], ["O", 0.6948, 0.5551, 0.7612], ["N", 0.6375, 0.6514, 0.9817], ["O", 0.6645, 0.5531, 0.5357], ["O", 0.5165, 0.7357, 0.8057], ["O", 0.2041, 0.0593, 0.6141], ["N", 0.0309, 0.8921, 0.5], ["N", 0.7026, 0.8239, 0.6403], ["Nd", 0.7677, 0.5338, 0.6993], ["Nd", 0.7473, 0.6524, 0.5892], ["N", 0.954, 0.9733, 0.4768], ["O", 0.1424, 0.8042, 0.6294], ["Hf", 0.9392, 0.27, 0.8431], ["O", 0.5453, 0.042, 0.8781], ["O", 0.4783, 0.3064, 0.8634], ["Hf", 0.4521, 0.1385, 0.8405], ["O", 0.2185, 0.297, 0.7408], ["Nd", 0.7578, 0.995, 0.8711], ["Nd", 0.72, 0.7563, 0.7912], ["Nd", 0.4519, 0.559, 0.8378], ["O", 0.0132, 0.2741, 0.6688], ["Nd", 0.9558, 0.7852, 0.9131], ["Nd", 0.3325, 0.824, 0.7995], ["O", 0.4286, 0.6079, 0.5808], ["Nd", 0.0921, 0.0924, 0.6787], ["O", 0.6543, 0.4562, 0.8252], ["Hf", 0.5256, 0.9612, 0.5264], ["O", 0.6991, 0.331, 0.7113], ["O", 0.0592, 0.8765, 0.7074], ["O", 0.9326, 0.0099, 0.6361], ["N", 0.3588, 0.0777, 0.5353], ["Nd", 0.5614, 0.3873, 0.7641], ["Nd", 0.0853, 0.6837, 0.5051], ["Nd", 0.4803, 0.5786, 0.6461], ["Nd", 0.8429, 0.9203, 0.6936], ["O", 0.4857, 0.9723, 0.6024], ["O", 0.0609, 0.1368, 0.8289], ["Hf", 0.215, 0.8033, 0.6866], ["N", 0.6772, 0.8668, 0.544], ["O", 0.7469, 0.7763, 0.8918], ["Nd", 0.4649, 0.2334, 0.4888], ["Nd", 0.6141, 0.3486, 0.5666], ["N", 0.7993, 0.9549, 0.8015], ["Hf", 0.8403, 0.8551, 0.5178], ["O", 0.0661, 0.3085, 0.8918], ["O", 0.8947, 0.5431, 0.6319], ["O", 0.5655, 0.5507, 0.4523], ["N", 0.6424, 0.7352, 0.6499], ["O", 0.4725, 0.2397, 0.9517], ["O", 0.1212, 0.1471, 0.974], ["Nd", 0.2641, 0.7304, 0.9267], ["Nd", 0.0241, 0.9836, 0.7831], ["O", 0.259, 0.6837, 0.4675], ["Nd", 0.7482, 0.4955, 0.4785], ["O", 0.4054, 0.3684, 0.4315], ["N", 0.5176, 0.1853, 0.7857], ["Nd", 0.7892, 0.1522, 0.5023], ["O", 0.3024, 0.6932, 0.8573], ["N", 0.011, 0.4855, 0.482], ["N", 0.7956, 0.5254, 0.9394], ["O", 0.2786, 0.5148, 0.9512], ["O", 0.8546, 0.327, 0.5452], ["O", 0.1844, 0.6533, 0.5624], ["Nd", 0.566, 0.2622, 0.6644], ["Hf", 0.6706, 0.6478, 0.9223], ["Nd", 0.316, 0.3415, 0.909], ["O", 0.6599, 0.3181, 0.4963], ["O", 0.9527, 0.3437, 0.9649], ["O", 0.0651, 0.3998, 0.8069], ["O", 0.371, 0.4671, 0.7789], ["N", 0.5527, 0.0301, 0.4711], ["O", 0.811, 0.7366, 0.4716], ["Hf", 0.015, 0.3552, 0.5261], ["O", 0.0846, 0.7325, 0.9674], ["Hf", 0.3687, 0.106, 0.5943], ["O", 0.1556, 0.0754, 0.7436], ["Nd", 0.4938, 0.023, 0.9431], ["Nd", 0.353, 0.1028, 0.743], ["Hf", 0.8253, 0.478, 0.7995], ["Nd", 0.6742, 0.3588, 0.8834], ["Nd", 0.0943, 0.5986, 0.626], ["O", 0.3601, 0.893, 0.4396], ["O", 0.0783, 0.4071, 0.5771], ["O", 0.2741, 0.496, 0.6401], ["N", 0.8728, 0.4334, 0.863], ["Nd", 0.1226, 0.0617, 0.8966], ["O", 0.283, 0.99, 0.9521], ["O", 0.3402, 0.8867, 0.7243], ["Nd", 0.9906, 0.3045, 0.7408], ["O", 0.476, 0.434, 0.6969], ["O", 0.3718, 0.7665, 0.6529], ["O", 0.721, 0.2214, 0.6183], ["Hf", 0.9637, 0.4442, 0.9138], ["O", 0.0656, 0.1957, 0.5168], ["O", 0.8665, 0.339, 0.4413], ["N", 0.9216, 0.492, 0.7397], ["O", 0.8172, 0.7457, 0.7267], ["Nd", 0.3287, 0.7893, 0.5861], ["O", 0.4654, 0.8049, 0.9543]]}, "structure_after_r2scan": {"lattice_angstrom": [[11.361, 0.0, 0.0], [0.0, 11.361, 0.0], [0.0, 0.0, 34.049]], "sites_fractional": [["Ge", 0.9478, 0.9477, 0.42], ["Ge", 0.2782, 0.2627, 0.4102], ["Ge", 0.971, 0.4648, 0.4303], ["Ge", 0.2792, 0.7586, 0.4218], ["Ge", 0.4874, 0.9816, 0.4233], ["Ge", 0.7518, 0.2371, 0.4192], ["Ge", 0.4902, 0.4776, 0.412], ["Ge", 0.7985, 0.7819, 0.4169], ["Ge", 0.1179, 0.3746, 0.3804], ["Ge", 0.3849, 0.1139, 0.3738], ["Ge", 0.1228, 0.8658, 0.3829], ["Ge", 0.3765, 0.6235, 0.3752], ["Ge", 0.6338, 0.3616, 0.3744], ["Ge", 0.8765, 0.1157, 0.377], ["Ge", 0.628, 0.8713, 0.3804], ["Ge", 0.88, 0.6142, 0.3802], ["Ge", 0.9996, 0.2452, 0.3353], ["Ge", 0.2444, 0.9943, 0.3357], ["Ge", 0.0024, 0.7444, 0.3363], ["Ge", 0.2444, 0.4999, 0.3352], ["Ge", 0.501, 0.2469, 0.3325], ["Ge", 0.7464, 0.9979, 0.3347], ["Ge", 0.5043, 0.7508, 0.3348], ["Ge", 0.7509, 0.4995, 0.3346], ["Ge", 0.125, 0.125, 0.2919], ["Ge", 0.375, 0.375, 0.2919], ["Ge", 0.125, 0.625, 0.2919], ["Ge", 0.375, 0.875, 0.2919], ["Ge", 0.625, 0.125, 0.2919], ["Ge", 0.875, 0.375, 0.2919], ["Ge", 0.625, 0.625, 0.2919], ["Ge", 0.875, 0.875, 0.2919], ["Ge", 0.0, 0.0, 0.2502], ["Ge", 0.25, 0.25, 0.2502], ["Ge", 0.0, 0.5, 0.2502], ["Ge", 0.25, 0.75, 0.2502], ["Ge", 0.5, 0.0, 0.2502], ["Ge", 0.75, 0.25, 0.2502], ["Ge", 0.5, 0.5, 0.2502], ["Ge", 0.75, 0.75, 0.2502], ["Ge", 0.125, 0.375, 0.2085], ["Ge", 0.375, 0.125, 0.2085], ["Ge", 0.125, 0.875, 0.2085], ["Ge", 0.375, 0.625, 0.2085], ["Ge", 0.625, 0.375, 0.2085], ["Ge", 0.875, 0.125, 0.2085], ["Ge", 0.625, 0.875, 0.2085], ["Ge", 0.875, 0.625, 0.2085], ["Ge", 0.0, 0.25, 0.1668], ["Ge", 0.25, 0.0, 0.1668], ["Ge", 0.0, 0.75, 0.1668], ["Ge", 0.25, 0.5, 0.1668], ["Ge", 0.5, 0.25, 0.1668], ["Ge", 0.75, 0.0, 0.1668], ["Ge", 0.5, 0.75, 0.1668], ["Ge", 0.75, 0.5, 0.1668], ["Ge", 0.125, 0.125, 0.1251], ["Ge", 0.375, 0.375, 0.1251], ["Ge", 0.125, 0.625, 0.1251], ["Ge", 0.375, 0.875, 0.1251], ["Ge", 0.625, 0.125, 0.1251], ["Ge", 0.875, 0.375, 0.1251], ["Ge", 0.625, 0.625, 0.1251], ["Ge", 0.875, 0.875, 0.1251], ["Ge", 0.9952, 0.0088, 0.0829], ["Ge", 0.2467, 0.2521, 0.0837], ["Ge", 0.0026, 0.4985, 0.0814], ["Ge", 0.2501, 0.7532, 0.0818], ["Ge", 0.4988, 0.0028, 0.0816], ["Ge", 0.7487, 0.2497, 0.079], ["Ge", 0.504, 0.5003, 0.0821], ["Ge", 0.7519, 0.746, 0.0829], ["Ge", 0.1333, 0.3779, 0.0384], ["Ge", 0.3693, 0.133, 0.0396], ["Ge", 0.1286, 0.8939, 0.0423], ["Ge", 0.3786, 0.6272, 0.0403], ["Ge", 0.6252, 0.3793, 0.0351], ["Ge", 0.8769, 0.126, 0.0347], ["Ge", 0.6282, 0.8745, 0.0418], ["Ge", 0.8765, 0.6213, 0.0389], ["Ge", 0.0189, 0.2463, 0.9948], ["Ge", 0.2219, 0.0359, 0.9937], ["Ge", 0.9958, 0.7728, 0.0056], ["Ge", 0.2974, 0.4688, 0.9993], ["Ge", 0.4511, 0.2956, 0.0002], ["Ge", 0.7694, 0.9685, 0.9959], ["Ge", 0.5179, 0.7406, 0.9992], ["Ge", 0.738, 0.5242, 0.9911], ["O", 0.6285, 0.4595, 0.6252], ["N", 0.832, 0.2729, 0.7889], ["Nd", 0.1806, 0.3086, 0.8171], ["Nd", 0.2799, 0.4157, 0.5808], ["O", 0.1338, 0.854, 0.8924], ["O", 0.4052, 0.8129, 0.5313], ["Nd", 0.45, 0.6164, 0.5153], ["O", 0.8812, 0.7477, 0.5575], ["Nd", 0.8461, 0.3401, 0.6225], ["O", 0.2691, 0.178, 0.8702], ["O", 0.2508, 0.1929, 0.4559], ["Nd", 0.7004, 0.1052, 0.7617], ["O", 0.1177, 0.7657, 0.7939], ["O", 0.2632, 0.4555, 0.8573], ["O", 0.5922, 0.1269, 0.5451], ["N", 0.4029, 0.2661, 0.6026], ["O", 0.4093, 0.413, 0.5276], ["N", 0.1422, 0.6297, 0.7022], ["O", 0.6847, 0.0036, 0.9544], ["Nd", 0.0098, 0.9015, 0.5855], ["Nd", 0.2548, 0.4598, 0.7228], ["O", 0.8829, 0.8629, 0.979], ["Nd", 0.6977, 0.0117, 0.5949], ["O", 0.417, 0.1044, 0.6851], ["Nd", 0.1231, 0.6057, 0.8394], ["O", 0.0154, 0.591, 0.8956], ["O", 0.6375, 0.9583, 0.7159], ["Nd", 0.982, 0.6522, 0.7491], ["O", 0.9241, 0.9806, 0.8894], ["O", 0.8526, 0.0131, 0.5507], ["O", 0.751, 0.1734, 0.8683], ["O", 0.3068, 0.0205, 0.8104], ["Nd", 0.1468, 0.074, 0.497], ["Nd", 0.4756, 0.9123, 0.6789], ["O", 0.8491, 0.6318, 0.8051], ["O", 0.5443, 0.5412, 0.8953], ["O", 0.8829, 0.0705, 0.7239], ["O", 0.6599, 0.5389, 0.7598], ["N", 0.6311, 0.6456, 0.9793], ["O", 0.6391, 0.5589, 0.5387], ["O", 0.5001, 0.7339, 0.8029], ["O", 0.1688, 0.0425, 0.6059], ["N", 0.0145, 0.8924, 0.5007], ["N", 0.6682, 0.8203, 0.6357], ["Nd", 0.7382, 0.5178, 0.7001], ["Nd", 0.7265, 0.6416, 0.5942], ["N", 0.9447, 0.9742, 0.4765], ["O", 0.1169, 0.8023, 0.6376], ["Hf", 0.8946, 0.2366, 0.8431], ["O", 0.5194, 0.0192, 0.8748], ["O", 0.4668, 0.2875, 0.8667], ["Hf", 0.4285, 0.1299, 0.8396], ["O", 0.2004, 0.2839, 0.7482], ["Nd", 0.7358, 0.9703, 0.8659], ["Nd", 0.6945, 0.7477, 0.7811], ["Nd", 0.4435, 0.5616, 0.8354], ["O", 0.9734, 0.2609, 0.6654], ["Nd", 0.9494, 0.7909, 0.9122], ["Nd", 0.3174, 0.8255, 0.8], ["O", 0.3997, 0.6029, 0.5834], ["Nd", 0.043, 0.0774, 0.6693], ["O", 0.6249, 0.4339, 0.8227], ["Hf", 0.497, 0.9654, 0.5235], ["O", 0.6641, 0.3092, 0.7118], ["O", 0.0204, 0.8494, 0.7152], ["O", 0.8916, 0.9728, 0.6339], ["N", 0.3337, 0.086, 0.5327], ["Nd", 0.5326, 0.3713, 0.7628], ["Nd", 0.0777, 0.6923, 0.5042], ["Nd", 0.4474, 0.5713, 0.6493], ["Nd", 0.8156, 0.896, 0.6937], ["O", 0.4472, 0.9691, 0.6048], ["O", 0.0394, 0.133, 0.8219], ["Hf", 0.1827, 0.7947, 0.6939], ["N", 0.6545, 0.8864, 0.537], ["O", 0.7445, 0.7704, 0.8945], ["Nd", 0.4375, 0.2353, 0.4898], ["Nd", 0.584, 0.3427, 0.5675], ["N", 0.7852, 0.9422, 0.7982], ["Hf", 0.8168, 0.856, 0.5158], ["O", 0.0421, 0.3016, 0.8802], ["O", 0.8722, 0.545, 0.632], ["O", 0.5462, 0.5473, 0.4554], ["N", 0.6104, 0.7362, 0.6485], ["O", 0.4657, 0.2331, 0.9516], ["O", 0.1177, 0.1384, 0.9701], ["Nd", 0.2639, 0.7434, 0.9266], ["Nd", 0.9991, 0.9744, 0.7762], ["O", 0.2465, 0.6835, 0.4665], ["Nd", 0.7251, 0.4957, 0.4825], ["O", 0.3921, 0.3621, 0.4316], ["N", 0.495, 0.1716, 0.7855], ["Nd", 0.7546, 0.1517, 0.5045], ["O", 0.3034, 0.7003, 0.8598], ["N", 0.9821, 0.5049, 0.4832], ["N", 0.7782, 0.502, 0.9374], ["O", 0.2756, 0.5163, 0.9501], ["O", 0.8261, 0.3474, 0.5499], ["O", 0.1469, 0.6953, 0.5657], ["Nd", 0.5316, 0.2594, 0.6637], ["Hf", 0.6654, 0.6355, 0.9205], ["Nd", 0.3179, 0.3414, 0.9078], ["O", 0.6368, 0.3193, 0.4977], ["O", 0.9606, 0.3328, 0.9577], ["O", 0.0719, 0.4604, 0.7957], ["O", 0.3631, 0.4785, 0.7785], ["N", 0.5338, 0.0426, 0.4696], ["O", 0.7875, 0.7404, 0.4686], ["Hf", 0.9848, 0.3788, 0.5287], ["O", 0.0805, 0.734, 0.9642], ["Hf", 0.3352, 0.1011, 0.5917], ["O", 0.1214, 0.068, 0.729], ["Nd", 0.4886, 0.0197, 0.9397], ["Nd", 0.3147, 0.1016, 0.7443], ["Hf", 0.795, 0.462, 0.7976], ["Nd", 0.6515, 0.3532, 0.8834], ["Nd", 0.0782, 0.5948, 0.6316], ["O", 0.3727, 0.8769, 0.4371], ["O", 0.0695, 0.4282, 0.5757], ["O", 0.2541, 0.4954, 0.6412], ["N", 0.8422, 0.4081, 0.8588], ["Nd", 0.1116, 0.0556, 0.8897], ["O", 0.2799, 0.9831, 0.9487], ["O", 0.3164, 0.8812, 0.7285], ["Nd", 0.9699, 0.2847, 0.7382], ["O", 0.4421, 0.425, 0.6969], ["O", 0.3502, 0.756, 0.6577], ["O", 0.6881, 0.2126, 0.6174], ["Hf", 0.9434, 0.435, 0.9072], ["O", 0.0319, 0.2245, 0.5137], ["O", 0.8469, 0.3626, 0.4396], ["N", 0.8902, 0.4689, 0.7362], ["O", 0.7947, 0.7139, 0.7208], ["Nd", 0.3108, 0.7895, 0.5915], ["O", 0.4542, 0.8073, 0.9558]]}, "definitions": "The barrier for holes is the channel's valence edge less the insulator's, and that for electrons is the insulator's conduction edge less the channel's. By our own rule, the glass's valence edge passes over one filled level for every 20 anions, which in oxides usually puts it 0.2 to 0.7 eV under the highest, and with nitrogen can put it further. Its conduction edge passes over up to as many empty levels that are spread over fewer than ten atoms.", "notes_on_the_results": {"why_null": "Most of this design's stacks have no gap, so charge can cross their interfaces and pin the line-up. The mean barriers are left null, as are those of each stack with no gap."}, "run_times": ["r²SCAN and HSE06 on the channel's crystal in our DFT code (8 atoms): 44 s on 16 vCPUs (Intel Xeon).", "melt, quench and vibrations of the glass with PET-MAD, 6 runs (98 atoms): 1,474 to 2,121 s each on 4 vCPUs (AMD EPYC).", "r²SCAN relaxation of the glass in our DFT code, 6 runs (98 atoms): 288 to 1,120 s each on 16 vCPUs (AMD EPYC, Intel Xeon).", "levels of the glass in our DFT code, once with HSE06 and twice with dielectric-dependent PBE0, 6 runs (98 atoms): 275 to 828 s each on 16 vCPUs (AMD EPYC, Intel Xeon).", "melt and quench of the insulator on the channel with PET-MAD, 10 runs (223 atoms): 652 to 1,247 s each on 16 vCPUs (AMD EPYC, Intel Xeon).", "r²SCAN relaxation of the stack in our DFT code, 10 runs (223 atoms): 467 to 997 s each on 16 vCPUs (AMD EPYC, Intel Xeon)."]}